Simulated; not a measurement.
{"subject": "A step of wet etching: the Si–O bond of Si(OH)₃–OB(OH)₂, attacked in water by H₂F₃⁻, with 3 further water molecules", "context": "The cluster is a free molecule that stands for one site of borosilicate glass, with no lattice to hold it. The etchant is met in concentrated HF. Clusters and etchants are crossed systematically, so this needn't be a workable etch, and one step's rate isn't a film's etch rate.", "cluster_smiles": "OB(O)[O:2][Si:1](O)(O)O", "etchant_smiles": "[F-:3].F.F", "numbered_atoms": "1 is the centre, 2 leaves it, and 3 or an atom like it attacks. Protons on N, O, S and halogens are free to move, so the names are of the starting forms.", "total_charge": -1, "method": {"search": "A learned potential (OrbMol-v2), with a correction for the solvent that we fitted to DFT, searched at random for the complexes, intermediates and saddles, with protons passing directly or by way of the other molecules. It kept only paths on which the named etchant breaks the named bond, though a water may bind the centre too, and which leave the cluster's other bonds whole. So an attack by another of the molecules, on another bond or on a capping group may be faster. Most of that search ran on a quicker network that we taught to copy the potential, which then refined the lowest. All structures are closed shells, so no path by way of radicals, or of the solid's own electrons and holes, was searched.", "structures_and_vibrations": "B3LYP-D4 in PySCF, in a C-PCM continuum of water with SMD's radii (but at least 2 Å for metals), then converged the lowest candidates, followed each saddle downhill to both its ends by relaxations in short steps, and gave the vibrations, by differences of its forces. Its basis is def2-SVP on H to F, and def2-TZVP on heavier atoms without the main groups' f functions, with diffuse functions on N, chalcogens and halogens. Every structure, vibration and energy here is from DFT or beyond. ", "energies": "Final energies are single points by PySCF, in the def2-TZVPD basis with density fitting, in SMD's continuum of water at 25 °C, with SMD18's radii for Br and I and at least 2 Å for each metal. Elements past Kr have def2's scalar-relativistic core potentials, and there is no other relativity, no spin–orbit coupling and no counterpoise correction. The second continuum is C-PCM, with 1.2 times the van der Waals radii (1.32 Å for H, and at least 2.4 Å for metals) and no surface tensions. The values in a vacuum are on the same structures. There most ions with two or more negative charges don't bind their last electrons, which only the basis holds in. CCSD(T) is a composite estimate of its basis limit in a vacuum, with ωB97M-V's solvation energy added: Hartree–Fock in quadruple zeta, MP2's correlation extrapolated from triple and quadruple zeta (both by PySCF), and Psi4's DLPNO-CCSD(T) less its local MP2 in triple zeta, with its normal cut-offs, but for a tight one on pairs and looser ones on triples. The bases are jun-cc-pV(n+d)Z for H, B to F and Al to Cl, cc-pwCVnZ for the d block, and aug-cc-pwCVnZ less its highest diffuse shell for the heavier p block, with core potentials from Cu on. The d block's outer cores and the heavier p block's d shells are correlated, and other cores are frozen. On 14 small reactions of ours, the local approximation was 0.014 eV (0.6% of their mean size) from canonical CCSD(T) on average, and at most 0.04 eV (3%), and bound every complex a little too weakly.", "charges_and_bond_orders": "Charges, Wiberg's bond orders (both in intrinsic atomic orbitals) and frontier levels are ωB97M-V's in SMD. Atoms are numbered by their lines in that point's own structure, and angles are in degrees.", "free_energies": "A free energy adds to each method's energy the zero-point and thermal terms of a rigid rotor and harmonic oscillator, with Grimme's free-rotor entropy for soft modes, at 1 mol/L. Each state is the lowest arrangement that was found for it, with no symmetry number or entropy of conformers, so values are for one bond. Changes of conformer and of hydrogen bonds, the moves of protons away from an intermediate's centre or within the reactants' and products' complexes, and a metal's uptake of water are all taken to be fast.", "barriers_and_rates": "The barrier is the largest rise in free energy along the path, from the separate reactants, their complex, or any intermediate that is reached before that rise's top. B3LYP-D4, with estimated thermal terms, judges which minima off the path are so reached. But where such a minimum seemed deep enough to raise the barrier, and its way in lay within about 30 kJ/mol of that top, ωB97M-V at 25 °C settles it for all methods. Every method's barrier is along the path that is lowest by ωB97M-V, which needn't be its own lowest. Rates are Eyring's, with no tunnelling or recrossing. The continuum is that of pure water at 25 °C at every temperature, which is a rough stand-in for a hot or concentrated bath, and its own entropy is counted in the energy. Bringing molecules together costs a gas's entropy here, so a barrier from the separate reactants probably grows too fast with temperature, by roughly 15 kJ/mol in 100 K, and these rates give no reliable activation energy."}, "known_errors": "These calculations missed their check against measurements, in every method. On 31 measured rates of molecules in water, ωB97M-V's barriers are 13 kJ/mol (17%) off on average, which is over a hundredfold in rate. It orders 49 of 53 clearly different pairs of molecules' rates rightly, but its differences are about as far off as the measured ones are large. Against 19 etch rates of Si, Ge and their compounds, each taken as one site's barrier, it's 27 kJ/mol (30%) off, and orders only 16 of 21 clear pairs rightly, so it doesn't predict selectivities. Its 22 activation energies are 30 kJ/mol (51%) too low on average. No molecule tested an oxidation, fluoride's attack on Si, or any bond of Si or Ge but Si–O, and nothing tested HfO₂, ZrO₂, a low-k film or any III–V compound but AlN. For Si–O bonds, ωB97M-V's barriers are 13 kJ/mol (19%) too high on average for four methylsiloxanes with H₃O⁺ and OH⁻, but 30 (30%) too low against six etch rates of silica. In our own tests, three new searches in place of the one, with an earlier and less thorough way of following them up, moved 102 barriers by 4 kJ/mol (6%) on average, 13 of them by over 10, and by at most 26. Converging and vibrating the structures again in a triple-zeta basis on every atom moved 21 smaller cases' barriers by 1.2 kJ/mol (1.4%) on average, and by at most 4. The forces leave out the grid's response. Adding it, on a finer grid, moved 34 structures' free energies by 0.3 kJ/mol on average (0.4% of a typical barrier), and by at most 3.", "separate_reactants": {"about": "The zero of every level is the cluster alone at 1 mol/L, and the etchant together with its waters at 1 mol/L, each in the continuum.", "cluster": {"centre": "Si5", "centre's_charge": 1.98, "centre's_neighbours": [{"atoms": "Si5–O4", "group": "O(B), which leaves", "length_ang": 1.634, "bond_order": 0.67, "charge": -0.89, "hydrogen_bonds_accepted": 0}, {"atoms": "Si5–O6", "group": "OH", "length_ang": 1.635, "bond_order": 0.75, "charge": -0.91, "hydrogen_bonds_accepted": 0, "angle_from_the_leaving_atom": 105}, {"atoms": "Si5–O7", "group": "OH", "length_ang": 1.631, "bond_order": 0.76, "charge": -0.91, "hydrogen_bonds_accepted": 0, "angle_from_the_leaving_atom": 113}, {"atoms": "Si5–O8", "group": "OH", "length_ang": 1.629, "bond_order": 0.76, "charge": -0.91, "hydrogen_bonds_accepted": 0, "angle_from_the_leaving_atom": 109}], "highest_filled_eV": -11.565, "lowest_empty_eV": 0.49}, "etchant_with_its_waters": {"molecules": "HF₂⁻ + HF + 3 H₂O", "highest_filled_eV": -11.493}}, "mechanism": "associative: the centre takes a new group, and the bond breaks afterwards", "lowest_path_found": [{"point": "the reactants' complex", "molecules": "BSiH₅O₆ + HF₂⁻ + HF + 3 H₂O", "free_energy_at_25_C_kJ_per_mol": {"ωB97M-V": 5.4, "PBE0-D3(BJ)": 0.5, "r²SCAN-D4": -8.6, "LC-ωPBE-D3(BJ)": 10.8, "ωB97M-V in C-PCM": 9.2}, "energy_without_thermal_terms_by_ωB97M-V_kJ_per_mol": -66.6, "centre": "Si5", "centre's_charge": 1.95, "centre's_neighbours": [{"atoms": "Si5–O4", "group": "O(B), which leaves", "length_ang": 1.64, "bond_order": 0.67, "charge": -0.89, "hydrogen_bonds_accepted": 0}, {"atoms": "Si5–O6", "group": "OH", "length_ang": 1.634, "bond_order": 0.75, "charge": -0.92, "hydrogen_bonds_accepted": 1, "angle_from_the_leaving_atom": 105}, {"atoms": "Si5–O7", "group": "OH", "length_ang": 1.623, "bond_order": 0.79, "charge": -0.94, "hydrogen_bonds_accepted": 0, "angle_from_the_leaving_atom": 106}, {"atoms": "Si5–O8", "group": "OH", "length_ang": 1.638, "bond_order": 0.74, "charge": -0.91, "hydrogen_bonds_accepted": 1, "angle_from_the_leaving_atom": 111}]}, {"point": "saddle 1", "what": "Between the two ends of its descents, Si5–F9 forms.", "unstable_mode_per_cm": "155i", "that_mode_mostly_changes": ["Si5–F9"], "free_energy_at_25_C_kJ_per_mol": {"ωB97M-V": 34.3, "PBE0-D3(BJ)": 39.6, "r²SCAN-D4": 30.8, "LC-ωPBE-D3(BJ)": 44.2, "ωB97M-V in C-PCM": 34.6}, "energy_without_thermal_terms_by_ωB97M-V_kJ_per_mol": -39.9, "centre": "Si5", "centre's_charge": 1.93, "centre's_neighbours": [{"atoms": "Si5–O4", "group": "O(B), which leaves", "length_ang": 1.657, "bond_order": 0.63, "charge": -0.89, "hydrogen_bonds_accepted": 0}, {"atoms": "Si5–O6", "group": "OH", "length_ang": 1.655, "bond_order": 0.71, "charge": -0.88, "hydrogen_bonds_accepted": 1, "angle_from_the_leaving_atom": 99}, {"atoms": "Si5–O7", "group": "OH", "length_ang": 1.648, "bond_order": 0.73, "charge": -0.89, "hydrogen_bonds_accepted": 1, "angle_from_the_leaving_atom": 100}, {"atoms": "Si5–O8", "group": "OH", "length_ang": 1.653, "bond_order": 0.72, "charge": -0.89, "hydrogen_bonds_accepted": 1, "angle_from_the_leaving_atom": 99}, {"atoms": "Si5–F9", "group": "F", "length_ang": 2.255, "bond_order": 0.2, "charge": -0.65, "hydrogen_bonds_accepted": 1, "angle_from_the_leaving_atom": 178}]}, {"point": "intermediate 1", "what": "an adduct", "molecules": "BSiH₅O₆F⁻ + 2 HF + 3 H₂O", "free_energy_at_25_C_kJ_per_mol": {"ωB97M-V": 20.5, "PBE0-D3(BJ)": 22.5, "r²SCAN-D4": 14.3, "LC-ωPBE-D3(BJ)": 26.1, "ωB97M-V in C-PCM": 17.4}, "energy_without_thermal_terms_by_ωB97M-V_kJ_per_mol": -54.4, "centre": "Si5", "centre's_charge": 1.92, "centre's_neighbours": [{"atoms": "Si5–O4", "group": "O(B), which leaves", "length_ang": 1.731, "bond_order": 0.53, "charge": -0.88, "hydrogen_bonds_accepted": 0}, {"atoms": "Si5–O6", "group": "OH", "length_ang": 1.689, "bond_order": 0.66, "charge": -0.87, "hydrogen_bonds_accepted": 1, "angle_from_the_leaving_atom": 89}, {"atoms": "Si5–O7", "group": "OH", "length_ang": 1.689, "bond_order": 0.66, "charge": -0.88, "hydrogen_bonds_accepted": 1, "angle_from_the_leaving_atom": 90}, {"atoms": "Si5–O8", "group": "OH", "length_ang": 1.686, "bond_order": 0.67, "charge": -0.89, "hydrogen_bonds_accepted": 1, "angle_from_the_leaving_atom": 92}, {"atoms": "Si5–F9", "group": "F", "length_ang": 1.748, "bond_order": 0.48, "charge": -0.66, "hydrogen_bonds_accepted": 0, "angle_from_the_leaving_atom": 178}]}, {"point": "saddle 2", "what": "Between the two ends of its descents, Si5–O4 breaks, H20 moves from F10 to F11 and H21 moves from O12 to O4.", "unstable_mode_per_cm": "674i", "that_mode_mostly_changes": ["O4–H21", "O12–H21"], "free_energy_at_25_C_kJ_per_mol": {"ωB97M-V": 29.5, "PBE0-D3(BJ)": 34.0, "r²SCAN-D4": 18.4, "LC-ωPBE-D3(BJ)": 37.2, "ωB97M-V in C-PCM": 40.5}, "energy_without_thermal_terms_by_ωB97M-V_kJ_per_mol": -42.1, "centre": "Si5", "centre's_charge": 1.92, "centre's_neighbours": [{"atoms": "Si5–O4", "group": "O(B), which leaves", "length_ang": 1.932, "bond_order": 0.37, "charge": -0.77, "hydrogen_bonds_accepted": 1}, {"atoms": "Si5–O6", "group": "OH", "length_ang": 1.649, "bond_order": 0.75, "charge": -0.93, "hydrogen_bonds_accepted": 0, "angle_from_the_leaving_atom": 90}, {"atoms": "Si5–O7", "group": "OH", "length_ang": 1.673, "bond_order": 0.68, "charge": -0.88, "hydrogen_bonds_accepted": 1, "angle_from_the_leaving_atom": 87}, {"atoms": "Si5–O8", "group": "OH", "length_ang": 1.675, "bond_order": 0.68, "charge": -0.9, "hydrogen_bonds_accepted": 1, "angle_from_the_leaving_atom": 87}, {"atoms": "Si5–F9", "group": "F", "length_ang": 1.689, "bond_order": 0.52, "charge": -0.65, "hydrogen_bonds_accepted": 0, "angle_from_the_leaving_atom": 178}], "other_changing_bonds": [{"atoms": "O4–H21", "length_ang": 1.218, "bond_order": 0.4}, {"atoms": "F10–H20", "length_ang": 1.172, "bond_order": 0.38}, {"atoms": "F11–H20", "length_ang": 1.114, "bond_order": 0.43}, {"atoms": "O12–H21", "length_ang": 1.205, "bond_order": 0.43}]}, {"point": "the products' complex", "molecules": "SiH₃O₃F + BH₃O₃ + HF₂⁻ + 3 H₂O", "free_energy_at_25_C_kJ_per_mol": {"ωB97M-V": -13.3, "PBE0-D3(BJ)": -14.0, "r²SCAN-D4": -22.3, "LC-ωPBE-D3(BJ)": -3.5, "ωB97M-V in C-PCM": -7.7}, "energy_without_thermal_terms_by_ωB97M-V_kJ_per_mol": -89.1, "centre": "Si5", "centre's_charge": 1.99, "centre's_neighbours": [{"atoms": "Si5–O4", "group": "OH(B), which leaves", "length_ang": 3.652, "bond_order": 0, "charge": -0.74, "hydrogen_bonds_accepted": 1}, {"atoms": "Si5–O6", "group": "OH", "length_ang": 1.616, "bond_order": 0.8, "charge": -0.95, "hydrogen_bonds_accepted": 0}, {"atoms": "Si5–O7", "group": "OH", "length_ang": 1.634, "bond_order": 0.74, "charge": -0.92, "hydrogen_bonds_accepted": 1}, {"atoms": "Si5–O8", "group": "OH", "length_ang": 1.616, "bond_order": 0.79, "charge": -0.94, "hydrogen_bonds_accepted": 0}, {"atoms": "Si5–F9", "group": "F", "length_ang": 1.613, "bond_order": 0.61, "charge": -0.59, "hydrogen_bonds_accepted": 0}]}], "barrier": {"at_25_C_kJ_per_mol": {"ωB97M-V": 34.3, "PBE0-D3(BJ)": 39.6, "r²SCAN-D4": 39.4, "LC-ωPBE-D3(BJ)": 44.2, "ωB97M-V in C-PCM": 40.5}, "range_over_the_methods_kJ_per_mol": 9.9, "that_range_as_percent_of_ωB97M-V's_barrier": 29, "by_ωB97M-V_it_runs": "from the separate reactants to saddle 1", "its_parts_by_ωB97M-V_kJ_per_mol": {"energy_in_a_vacuum": -122.6, "the_continuum": 82.8, "zero_point_energy": 16.3, "thermal_enthalpy": -2.9, "minus_T_times_entropy": 60.7}, "the_same_rise_by_the_structures'_B3LYP-D4_kJ_per_mol": 41.0}, "rates": [{"celsius": 25, "barrier_by_ωB97M-V_kJ_per_mol": 34.3, "log10_of_the_rate_per_second_with_1_mol_per_L_of_etchant": {"ωB97M-V": 6.8, "PBE0-D3(BJ)": 5.9, "r²SCAN-D4": 5.9, "LC-ωPBE-D3(BJ)": 5.0, "ωB97M-V in C-PCM": 5.7}, "log10_of_the_dilute_rate_constant_from_the_separate_reactants_by_ωB97M-V_L_per_mol_s": 6.8}, {"celsius": 80, "barrier_by_ωB97M-V_kJ_per_mol": 45.5, "log10_of_the_rate_per_second_with_1_mol_per_L_of_etchant": {"ωB97M-V": 6.1, "PBE0-D3(BJ)": 5.3, "r²SCAN-D4": 6.6, "LC-ωPBE-D3(BJ)": 4.7, "ωB97M-V in C-PCM": 5.1}}], "net_reaction": {"about": "That bond's reaction with the neutral reagent, between separate molecules in the continuum with no explicit water, each at 1 mol/L but for water, which is pure. Against eight measured equilibria, ωB97M-V's net reactions are 28 kJ/mol (109%) too favourable for the four in which HF replaces a borate's OH, and 6 (47%) off on average for the rest. Against the NBS tables (Wagman et al., J. Phys. Chem. Ref. Data 11, Suppl. 2, 1982), ωB97M-V in SMD hydrates a lone HF 14 kJ/mol (43%) too weakly, and a water 4 kJ/mol (16%) too strongly, which by itself makes the side with HF too high.", "smiles": "F + OB(O)O[Si](O)(O)O >> OB(O)O + O[Si](O)(O)F", "free_energy_at_25_C_kJ_per_mol": {"ωB97M-V": -44.6, "PBE0-D3(BJ)": -44.4, "r²SCAN-D4": -47.5, "LC-ωPBE-D3(BJ)": -43.7, "CCSD(T)": -44.7, "ωB97M-V in C-PCM": -41.3}, "energy_without_thermal_terms_by_ωB97M-V_kJ_per_mol": -35.8}, "other_saddles_or_held_points": {"about": "These are the structures' own B3LYP-D4 energies, with no thermal terms, above the reactants' complex. None is on the paths above.", "list": [{"between": ["intermediate 1", "an adduct"], "is_a_saddle": true, "energy_kJ_per_mol": 41.9, "changing_bonds_ang": ["O–H 1.18", "F–H 1.41", "F–H 1.20", "O–H 1.15", "O–H 1.24", "O–H 1.04"]}, {"between": ["the reactants' complex", "an adduct"], "is_a_saddle": true, "energy_kJ_per_mol": 61.9, "changing_bonds_ang": ["Si–F 2.24", "O–H 1.50", "O–H 1.04"]}]}, "starts_in_the_search": 8497, "series": ["Si(OH)₃ bound to a glass's dopant through O, in which what changes is the group that leaves", "Si(OH)₃–OB(OH)₂ with each etchant"], "structures_ang": {"the separate cluster": ["O 2.422 1.452 0.560", "B 1.533 0.458 0.258", "O 1.956 -0.838 0.142", "O 0.203 0.745 0.060", "Si -1.135 -0.137 -0.262", "O -1.400 -1.011 1.094", "O -0.992 -1.056 -1.603", "O -2.360 0.864 -0.652", "H 2.009 2.328 0.617", "H 2.907 -0.954 0.293", "H -2.158 -1.614 1.121", "H -0.351 -1.783 -1.606", "H -2.633 1.546 -0.021"], "the reactants' complex": ["O 0.004 -3.462 3.821", "B -0.277 -2.944 2.585", "O -0.912 -3.768 1.696", "O 0.074 -1.646 2.280", "Si -0.072 -0.704 0.946", "O -0.871 -1.636 -0.134", "O -0.857 0.636 1.415", "O 1.398 -0.336 0.324", "F -2.694 1.056 -2.310", "F 1.159 2.603 -1.817", "F -1.142 -0.660 -2.552", "O -1.235 2.494 -0.454", "O 1.250 0.312 -2.350", "O 2.362 2.129 0.610", "H 0.452 -2.828 4.400", "H -1.077 -3.315 0.846", "H 0.330 -0.029 -2.551", "H -0.993 1.359 0.734", "H 1.788 0.559 0.543", "H -2.015 0.283 -2.435", "H -1.003 -1.320 -1.067", "H -1.825 2.063 -1.107", "H -0.389 2.617 -0.936", "H 1.190 1.514 -2.115", "H 1.453 -0.077 -1.463", "H 1.933 2.637 1.315", "H 1.966 2.465 -0.224"], "saddle 1": ["O -1.339 -1.161 2.691", "B -0.636 -0.044 2.336", "O -0.509 0.946 3.285", "O -0.081 0.062 1.086", "Si 0.536 1.273 0.139", "O 1.855 0.477 -0.466", "O 0.785 2.433 1.284", "O -0.739 1.449 -0.898", "F 1.403 2.874 -1.192", "F 0.928 -3.628 -0.089", "F 0.608 5.059 -1.533", "O -1.607 -2.809 0.527", "O 1.130 -1.886 -1.708", "O -1.482 -1.168 -1.785", "H -1.440 -1.796 1.940", "H -0.010 1.704 2.927", "H 1.503 -1.082 -1.272", "H 1.152 3.272 0.968", "H -0.586 2.081 -1.616", "H 2.373 1.027 -1.076", "H 0.949 4.117 -1.386", "H -0.734 -3.232 0.368", "H -2.243 -3.537 0.599", "H 0.177 -1.643 -1.876", "H 1.054 -2.862 -0.798", "H -1.682 -1.682 -0.972", "H -1.366 -0.243 -1.483"], "intermediate 1": ["O -3.210 0.414 -0.795", "B -2.088 -0.296 -0.427", "O -2.256 -1.586 0.069", "O -0.827 0.166 -0.529", "Si -0.080 1.683 -0.904", "O 1.127 0.850 -1.743", "O 0.117 2.004 0.742", "O -1.460 2.237 -1.699", "F 0.725 3.189 -1.279", "F 2.529 -1.436 1.260", "F 1.517 1.008 4.563", "O 0.672 0.051 2.505", "O 1.868 -1.603 -0.999", "O -0.277 -3.226 -0.987", "H -2.910 1.263 -1.186", "H -3.180 -1.879 0.072", "H 1.570 -0.700 -1.303", "H 0.588 2.830 0.926", "H -1.400 3.145 -2.026", "H 1.831 1.416 -2.091", "H 1.174 0.611 3.692", "H 1.358 -0.507 2.066", "H 0.454 0.766 1.850", "H 1.064 -2.195 -1.024", "H 2.227 -1.512 0.212", "H -1.012 -2.719 -0.571", "H -0.120 -3.976 -0.393"], "saddle 2": ["O -2.204 1.211 0.945", "B -0.837 1.292 1.027", "O -0.226 2.487 1.297", "O -0.120 0.134 0.810", "Si 1.763 -0.219 0.559", "O 1.552 -0.185 -1.076", "O 2.053 1.195 1.406", "O 1.523 -1.645 1.406", "F 3.406 -0.574 0.392", "F -0.581 0.798 -2.382", "F -2.351 -0.634 -2.179", "O -1.526 -1.686 0.049", "O 0.342 -3.566 -0.301", "O -0.433 3.393 -1.559", "H -2.641 2.058 1.114", "H 0.743 2.324 1.393", "H 0.707 0.146 -1.451", "H 2.988 1.437 1.477", "H 0.707 -1.683 1.925", "H -1.503 0.080 -2.294", "H -0.830 -0.786 0.445", "H -0.929 -2.466 -0.141", "H -1.900 -1.376 -0.822", "H 0.185 -4.422 0.127", "H 0.951 -3.084 0.299", "H -0.328 3.309 -0.595", "H -0.513 2.464 -1.868"], "the products' complex": ["O 2.168 -1.487 -0.835", "B 1.387 -0.400 -1.112", "O 2.002 0.827 -1.037", "O 0.049 -0.459 -1.440", "Si -1.268 1.255 1.504", "O -1.093 -0.269 2.012", "O -1.428 1.350 -0.119", "O -0.113 2.204 2.118", "F -2.634 1.893 2.077", "F 0.894 -3.904 -0.904", "F -1.089 -2.824 -1.388", "O 2.429 1.598 1.612", "O 0.426 2.994 -1.461", "O -2.406 -2.241 0.838", "H 1.723 -2.360 -0.865", "H 1.420 1.598 -1.267", "H -1.600 -1.007 1.559", "H -0.966 0.651 -0.654", "H 0.846 1.973 1.953", "H -0.036 -3.462 -1.126", "H -0.367 -1.360 -1.452", "H 2.730 0.838 2.134", "H 2.398 1.274 0.683", "H -0.371 2.627 -1.024", "H 0.163 3.141 -2.382", "H -3.304 -1.974 0.588", "H -1.958 -2.474 -0.014"]}, "run_times": ["search by a learned potential (OrbMol-v2) plus a model of solvation (27 atoms): 722 s on 32 vCPUs (AMD EPYC).", "convergence of saddles, with the descents to their ends, by B3LYP-D4 in C-PCM water, in PySCF, 4 runs (27 atoms): 682 to 1,088 s each on 8 vCPUs (AMD EPYC, Intel Xeon).", "relaxation of the lowest candidates by B3LYP-D4 in C-PCM water, in PySCF, 4 runs (27 atoms): 587 to 930 s each on 8 vCPUs (AMD EPYC, Intel Xeon).", "vibrations by B3LYP-D4 in C-PCM water, in PySCF, 6 runs (27 atoms): 491 to 1,104 s each on 32 vCPUs (AMD EPYC, Intel Xeon).", "def2-TZVPD single points in PySCF, in four functionals in SMD water, and in ωB97M-V also in C-PCM and a vacuum, 8 runs (27 atoms): 490 to 1,409 s each on 8 vCPUs (AMD EPYC, Intel Xeon).", "search by a learned potential (OrbMol-v2) plus a model of solvation, 2 runs (13 to 14 atoms): 172 to 416 s each on 16 vCPUs (AMD EPYC).", "relaxation of the lowest candidates by B3LYP-D4 in C-PCM water, in PySCF, 5 runs (2 to 14 atoms): 12 to 233 s each on 4 vCPUs (AMD EPYC).", "vibrations by B3LYP-D4 in C-PCM water, in PySCF (13 atoms): 165 s on 16 vCPUs (AMD EPYC).", "vibrations by B3LYP-D4 in C-PCM water, in PySCF, 4 runs (2 to 14 atoms): 7 to 177 s each on 4 vCPUs (AMD EPYC).", "search by a learned potential (OrbMol-v2) plus a model of solvation, 3 runs (2 to 8 atoms): 11 to 184 s each on 4 vCPUs (AMD EPYC).", "def2-TZVPD single points in PySCF, in four functionals in SMD water, and in ωB97M-V also in C-PCM and a vacuum, 5 runs (2 to 14 atoms): 11 to 234 s each on 4 vCPUs (AMD EPYC)."]}